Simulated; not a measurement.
{"formula": "Ba3As2P4O16", "space_group": "C2/c", "property": "point defect", "of": {"defect": "F on O's site", "site": ["O", "8f", 0.0838, 0.07, 0.072]}, "method": {"name": "r²SCAN supercell at one k-point, searched from several starting structures in PBEsol, corrected for its size, and set against HSE06's band edges", "program": "VASP 6.6.1, with our DFT code for the band edges and the permittivity, and pydefect 0.10.1 for the correction"}, "notes": ["Only the nearest neighbours are listed, so longer bonds may be left out.", "The remaining notes are on the crystal's structure and ground state.", "The gap in r²SCAN is typically 20 to 30% too narrow, by our tests."], "caution": "Some of these results are doubtful; see the notes after them.", "structure": {"cell": {"a": 20.761, "b": 8.51, "c": 8.934, "beta": 107.73}, "sites": [["Ba", "4e", 0, 0.0321, 0.25], ["Ba", "8f", 0.2125, 0.0695, 0.7742], ["As", "8f", 0.0946, 0.4818, 0.6779], ["P", "8f", 0.1185, 0.2011, 0.0099], ["P", "8f", 0.1413, 0.3057, 0.4436], ["O", "8f", 0.0657, 0.2972, 0.3834], ["O", "8f", 0.0838, 0.07, 0.072], ["O", "8f", 0.0844, 0.3641, 0.0389], ["O", "8f", 0.1027, 0.1924, 0.8319], ["O", "8f", 0.163, 0.381, 0.6169], ["O", "8f", 0.1647, 0.4337, 0.339], ["O", "8f", 0.1823, 0.1588, 0.4561], ["O", "8f", 0.1945, 0.2054, 0.0928]], "relaxed_in": "r²SCAN", "starting_structure": "a guess, made by putting other elements into another crystal's structure, and relaxing or resizing it with learned potentials"}, "values": {"stable_charges": null, "transition_levels": null, "formation_energy_with_fermi_level_at_valence_band_top_eV": null, "formation_energy_with_fermi_level_in_mid_gap_eV": null}, "ground_state": {"method": "r²SCAN", "program": "our DFT code", "energy_above_hull_meV_per_atom": 0, "magnetic_order": "none"}, "notes_on_the_results": {"notes": ["Charges from +1 to −3 were calculated, in a supercell of 100 atoms whose images lie 11.2 Å apart. There, at one mean-value k-point, away from Γ, VASP relaxed 20 defect structures with PBEsol, and then, with r²SCAN, the best at each charge that the defect held. A relaxation stops, often at its first step in the second functional, once it is predicted to gain under 4 meV more in the first or 8 meV in the second, and that gain is counted. One that runs out of steps may have up to 50 meV left. The size correction (after Kumagai and Oba) uses a static permittivity of 7.0 to 10.0 by axis. Of three sites it is on the one that is lowest at a charge of +1, by 0.46 and 0.82 eV in PBEsol. Its other charges were started only there, and on another site its levels may differ. Of the eight sites that O has, only three were calculated.", "The band edges are HSE06's, by our DFT code, 6.2 eV apart. Aligned by the mean electrostatic potential, HSE06's valence-band top lies 0.79 eV below r²SCAN's, and its conduction-band bottom 0.40 eV above r²SCAN's, whose gap is 4.98 eV with the supercell's settings. Unless it is said below, a deep level stays put while those edges move, so its depth changes by that edge's shift.", "The defect's levels aren't settled, since at a charge of −3 the whole cell rearranged. Started from the same rearrangement, the perfect supercell gains nothing that matters in PBEsol, so the rearrangement is the defect's own, and reaches too far for this cell.", "The study goes on without counting those runs of the defect, so none of the numbers below is settled. As the Fermi level rises through the gap, the defect's charge goes from +1 to −1, then −3. (+1/−1) lies 4.08 eV above the valence-band top and 2.09 eV below the conduction-band bottom. It takes more than one electron at once (negative U), and there the charge 0 lies 0.17 eV higher. (−1/−3) lies 4.12 eV above the valence-band top and 2.05 eV below the conduction-band bottom. It takes more than one electron at once (negative U), and there the charge −2 lies 0.14 eV higher. A missing state could only deepen the donor level.", "At a charge of +1, it has 1 P at 1.62 Å, where O had 1 P at 1.52 Å. At a charge of −1, it has 1 P at 1.62 Å, where O had 1 P at 1.52 Å, and one As atom has moved 1.0 Å off its site. At a charge of −3, it has 1 P at 1.64 Å, where O had 1 P at 1.52 Å, and lies 0.5 Å off the site, and one As atom has moved 1.7 Å off its site.", "Formation energy, not settled: 0.85 eV with the Fermi level in mid-gap (−2.24 eV at the valence-band top and −4.34 eV at the conduction-band bottom), under the conditions of growth that favour the defect most, with chemical potentials, counted from the elements at 0 K, of −3.16 eV for F and −2.11 eV for O, in equilibrium with elemental As, solid AsPO₄ from the Materials Project and solid BaPO₃F from the Materials Project. Where the energy is below zero, the defect would form until it had moved the Fermi level.", "At a charge of −1 the defect can capture a hole from the valence-band top, which frees 3.91 eV. Its luminescence isn't settled, since its levels aren't, so these numbers are only for information. The atoms then move, by 14.6 amu^½ Å in mass-weighted distance, and give 2.09 eV to phonons, so the emission peaks at 1.82 eV. Of that relaxation, 0.28 eV is the correction for the cell's size, mostly for the ions' polarisation beyond it. The motion and its forces are only those within the cell. By the forces that set off that motion, the phonons' mean energy is 39 meV, and so the Huang–Rhys factor is 53. That makes the band 0.67 eV wide at half its height in the cold, and 0.84 eV at 300 K. The two states' parabolas cross 0.40 eV up, which is the classical barrier to capture without light. Any error in HSE06's gap passes into these energies. This capture is at the level (0/−1), 3.91 eV above the valence-band top and 2.26 eV below the conduction-band bottom. That isn't among the levels above, since the state at a charge of 0 misses being stable by 0.17 eV where it comes nearest. In that state, with one unpaired electron and 78% of the atoms' spin on one As, it has 1 P at 1.64 Å, where O had 1 P at 1.52 Å.", "At a charge of −3 at least one starting structure didn't settle, or rearranged the whole cell, and is left out."], "on_the_method": {"known_error": "Twenty donors' levels were 0.15 eV from measured ones on average, but the seven deeper than 0.1 eV were 0.4 off and the worst 1.4; formation energies were 0.5 eV off for Schottky and Frenkel pairs, nearly all in halides, and a like calculation of neutral oxygen vacancies was 0.8 eV off."}}, "run_times": {"this_property": ["Our DFT code, r²SCAN single point (50 atoms, 15 k-points): 16 s on 16 vCPUs (Intel Xeon).", "Our DFT code, HSE06 single point with band energies (50 atoms, 9 k-points, bands at 3 k-points): 8.6 min on 16 vCPUs (Intel Xeon).", "Our DFT code, r²SCAN single point with band energies (50 atoms, 36 k-points, bands at 4 k-points): 11 s on 16 vCPUs (AMD EPYC).", "Our DFT code, r²SCAN DFPT Γ-point phonons, permittivity and Born charges with their ground state (50 atoms, 15 k-points, further k-points of its own for the field's response): 4.7 min on 16 vCPUs (Intel Xeon).", "pydefect, finite-size charge corrections, 21 runs: 2 to 4 s each on 4 vCPUs (AMD EPYC), summing to 55 s.", "Its runs, timed or not, include those on the perfect crystal, and any on an element, but not those behind its hull of competing phases."]}}